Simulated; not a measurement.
{"formula": "CuMgInTe3", "space_group": "Cm", "property": "point defect", "of": {"defect": "In on Mg's site"}, "method": {"name": "r²SCAN+rVV10 supercell at one k-point, searched from several starting structures in PBEsol, corrected for its size, and set against HSE06's band edges", "program": "VASP 6.6.1, with our DFT code for the band edges and the permittivity, and pydefect 0.10.1 for the correction"}, "notes": ["Charges from +1 to −3 were calculated, in a supercell of 48 atoms whose images lie 10.9 Å apart. There, at one mean-value k-point, away from Γ, VASP relaxed 20 defect structures with PBEsol, and then, with r²SCAN+rVV10, the best at each charge that the defect held. A relaxation stops, often at its first step in the second functional, once it is predicted to gain under 4 meV more in the first or 8 meV in the second, and that gain is counted. One that runs out of steps may have up to 50 meV left. The size correction (after Kumagai and Oba) uses a static permittivity of 10.5 to 11.0 by axis.", "Only the nearest neighbours are listed, so longer bonds may be left out.", "The remaining notes are on the crystal's structure and ground state.", "r²SCAN+rVV10 puts Cu's and Ag's filled d levels too high, so such a compound's gap is typically 0.6 to 1.1 eV too narrow, and can close.", "With spin–orbit coupling a gap in r²SCAN+rVV10 is usually too narrow, so it needn't be nearer the real one than the gap without."], "caution": "Some of these results are doubtful; see the notes after them.", "values": {"host_band_gap_eV": 1.42, "stable_charges": [1, 0], "transition_levels": [{"charges": "+1/0", "above_valence_band_eV": 1.4, "below_conduction_band_eV": 0.02, "kind": "shallow donor"}], "formation_energy_with_fermi_level_at_valence_band_top_eV": {"+1": -0.58, "0": 0.82, "-1": 2.5}, "formation_energy_with_fermi_level_in_mid_gap_eV": 0.13, "growth_for_these_energies": {"favours_the_defect": "most", "chemical_potentials_from_elements_at_0_K_eV": {"In": -0.42, "Mg": -1.6}, "in_equilibrium_with": ["the phases into which the crystal would decompose, in its place", "solid MgTe from the Materials Project", "solid InTe (structure by analogy)"]}, "opposite_growth": {"chemical_potentials_from_elements_at_0_K_eV": {"In": -1.09, "Mg": -1.97}, "in_equilibrium_with": ["the phases into which the crystal would decompose, in its place", "solid MgTe from the Materials Project", "solid CuInTe₂ from the Materials Project", "solid Cu₅Te₄ from our own calculations", "solid MgTe₂ from the Materials Project"], "adds_to_formation_energy_eV": 0.3}}, "structure": {"cell": {"a": 14.748, "b": 4.443, "c": 6.277, "beta": 115.18}, "sites": [["Cu", "2a", 0, 0, 0], ["Mg", "2a", 0.3384, 0, 0.3245], ["In", "2a", 0.6631, 0, 0.6373], ["Te", "2a", 0.1572, 0, 0.9131], ["Te", "2a", 0.4985, 0, 0.2042], ["Te", "2a", 0.8448, 0, 0.5957]], "relaxed_in": "r²SCAN+rVV10", "starting_structure": "a calculated one, made by putting other elements into a structure from the Materials Project or the Crystallography Open Database and relaxing it with the learned potential PET-OMat"}, "ground_state": {"method": "r²SCAN+rVV10", "program": "our DFT code", "energy_above_hull_meV_per_atom": 27, "magnetic_order": "none"}, "notes_on_the_results": {"notes": ["Aligned by the mean electrostatic potential, HSE06's valence-band top lies 0.45 eV below r²SCAN+rVV10's, and its conduction-band bottom 0.12 eV above r²SCAN+rVV10's, whose gap is 0.86 eV with the supercell's settings. These values leave out spin–orbit coupling, which narrows the ground state's gap by 0.12 eV. Unless it is said below, a deep level stays put while those edges move, so its depth changes by that edge's shift.", "The level (+1/0) is shallow: no deeper state of its electron was found by a search that began in PBEsol, and a hydrogen-like model with a calculated band mass of 0.14 free-electron masses binds it by roughly 0.017 eV. No negative state was found to be stable in the gap (though the crossing (+1/−1) lies only 0.12 eV inside the conduction band).", "At a charge of +1, it has 4 Te at 2.80 to 2.85 Å, where Mg had 4 Te at 2.77 to 2.82 Å.", "At a charge of −1 it or the atoms near it can rearrange, but the best such structure that was found misses being stable by 0.26 eV where it comes nearest: it has 4 Te at 3.06 to 3.15 Å, where Mg had 4 Te at 2.77 to 2.82 Å, and lies 0.7 Å off the site, and one Te atom has moved 1.0 Å away from the defect's site.", "These energies put the crystal 27 meV per atom above its competing phases of other formulas, which is within the functional's error, so it is taken as level with them, which narrows the chemical potentials' range or fixes them.", "At a charge of −3 at least one starting structure didn't settle, or rearranged the whole cell, and is left out.", "With the Fermi level at the valence-band top, the formation energy is 4.30 eV at a charge of −2 and 5.82 eV at −3. By these runs those charges are never stable, and in a larger cell the defect may not keep them.", "With the Fermi level less than 0.58 eV above the valence-band top its energy is below zero, so it would form until it had pushed the Fermi level back."], "on_the_method": {"known_error": "This sort of defect wasn't checked systematically, but donors' levels deeper than 0.1 eV were 0.4 eV from measured ones on average, and anion vacancies' 0.6 eV; formation energies were 0.5 eV off for Schottky and Frenkel pairs, nearly all in halides, and a like calculation of neutral oxygen vacancies was 0.8 eV off."}}, "run_times": {"this_property": ["Our DFT code, r²SCAN single point, 2 runs (6 atoms): 12 s (48 k-points) and 22 s (192 k-points) on 4 vCPUs (AMD EPYC).", "Our DFT code, r²SCAN single point with band energies, 2 runs (6 atoms, 135 k-points): 18 s (bands at 22 k-points) and 35 s (bands at 164 k-points) on 4 vCPUs (AMD EPYC).", "Our DFT code, HSE06 single point with band energies (6 atoms, 72 k-points, bands at 3 k-points): 80 s on 16 vCPUs (AMD EPYC).", "Our DFT code, r²SCAN single point with band energies (6 atoms, 135 k-points, bands at 4 k-points): 12 s on 4 vCPUs (Intel Xeon 6975P-C).", "Our DFT code, r²SCAN DFPT Γ-point phonons, permittivity and Born charges with their ground state (6 atoms, 135 k-points, further k-points of its own for the field's response): 4.6 min on 4 vCPUs (Intel Xeon 6975P-C).", "pydefect, finite-size charge corrections, 29 runs: 1 to 5 s each on 4 vCPUs, summing to 71 s.", "Its runs, timed or not, include those on the perfect crystal, and any on an element, but not those behind its hull of competing phases."]}}